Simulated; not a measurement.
{"formula": "Cs4P2Se6·4H2O", "space_group": "Pnnm", "property": "band gap", "method": {"name": "HSE06, without phonons or spin–orbit coupling, but for the values that name the coupling", "program": "dft", "known_error": "In our tests on 150 semiconductors to which it gave 1 to 4 eV, HSE06 missed the measured gap by 0.3 eV on average, and was up to about 1 eV too narrow in ionic ones."}, "notes": ["HSE06's band edges were sought on its k-mesh, at points where the ground state's bands lie at or near their edges, and where its own levels pointed to a narrower gap. So a place that symmetry doesn't fix is usually taken from those bands, and is only rough.", "Coordinates of k are in the reciprocal axes of the conventional cell."], "structure": {"cell": {"a": 10.111, "b": 12.689, "c": 7.892}, "sites": [["Cs", "2a", 0, 0, 0], ["Cs", "2b", 0, 0, 0.5], ["Cs", "4g", 0.1137, 0.3271, 0], ["H", "8h", 0.083, 0.7527, 0.3], ["H", "8h", 0.1716, 0.8206, 0.1855], ["P", "4g", 0.3871, 0.9913, 0], ["O", "8h", 0.0909, 0.8238, 0.2544], ["Se", "4g", 0.3549, 0.8198, 0], ["Se", "8h", 0.1851, 0.5675, 0.2699]], "relaxed_in": "r²SCAN", "starting_structure": "a calculated one from the Materials Project"}, "values": {"band_gap_eV": 2.73, "gap_type": "indirect, but nearly direct", "valence_top_at": "Γ", "conduction_bottom_at": "near k = (0.27, 0, 0)", "least_direct_gap_eV": 2.75, "least_direct_gap_at": "near k = (0.27, 0, 0)", "band_gap_with_spin_orbit_eV": 2.72}, "ground_state": {"method": "r²SCAN", "program": "dft", "energy_above_hull_meV_per_atom": 0, "band_gap_eV": 2.11, "magnetic_order": "none"}, "notes_on_the_results": {"notes": ["At their nearest, the two edges' k-points lie 0.16 Å⁻¹ apart.", "The gap with spin–orbit coupling is HSE06's, less the 0.01 eV that the coupling takes from the gap in r²SCAN on this structure."]}, "run_times": {"this_property": ["HSE06 single point with band energies (48 atoms, 4 k-points, bands at 8 k-points): 48 s on 32 vCPUs (AMD EPYC).", "r²SCAN+SOC single point with band energies (48 atoms, 12 k-points, with a search for the band edges over many further k-points): 51 s on 16 vCPUs (AMD EPYC).", "Together these used 39 vCPU-minutes.", "Of these, the runs added for a study of the band edges with spin–orbit coupling (methods run: r²SCAN+SOC) used 14 vCPU-minutes.", "A calculation may also rest on runs that weren't added for it."]}}